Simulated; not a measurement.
{"formula": "Si2CN4", "space_group": "Aea2", "property": "a dopant's or impurity's charge states, levels and formation energy", "of": {"defect": "Pt on C's site"}, "series": ["Guests on C's site in Si2CN4 (Aea2)", "Pt on C's site in different crystals"], "results": {"r²SCAN": {"method": {"name": "r²SCAN supercell at one k-point, searched from several starting structures in PBEsol, corrected for its size, and set against HSE06's band edges, with the energies of the states that are stable or nearly so from a larger supercell of 168 atoms", "program": "VASP 6.6.1 for the supercells and the alignment of the band edges, and our DFT code for the host's permittivities, gap in HSE06 and competing phases, with our own scripts for the search, the relaxations and the size correction", "known_error": "As it's run here, against 33 measured levels of 4d and 5d metals on a site (21 in Si or Ge), this method was 0.18 eV off on average, or 14% of the gap (35% at worst), and mostly too high, where guessing mid-gap is 26% off. Any that it didn't find in the gap (5) count as at its edge. That passed our mark. The tests of the method as it's run here weren't blind: the calculation, and our rules for which values count, were refined after results on those cases had been seen, though nothing was fitted to them. Localised holes have come out as much as 0.8 eV too deep, which for Zn in Ga₂O₃ was 108% of the measured depth. Formation energies were checked only for 8 interstitial 3d metals in Si, and were 0.43 eV (16%) from measured ones on average, and mostly too low.", "formation_energies": "They are VASP's, all raised by 0.07 eV, which is our DFT code's difference from it on single points at a charge of 0, each with its own elements. That is because VASP's PAW files here are lighter. At a charge of −3 the shifted energy still lies about 0.11 eV above our DFT code's."}, "values": {"host_band_gap_in_HSE06_eV": 5.77, "stable_charges": [1, 0, -1, -2, -3, -4], "transition_levels": [{"charges": "+1/0", "rests_on": "the carrier's orbital in the distorted cell without it, which avoids self-interaction", "above_valence_band_eV": 0.68, "below_conduction_band_eV": 5.1, "kind": "hole localised at the defect"}, {"charges": "0/-1", "above_valence_band_eV": 3.29, "below_conduction_band_eV": 2.48}, {"charges": "-1/-2", "above_valence_band_eV": 4.0, "below_conduction_band_eV": 1.77}, {"charges": "-2/-3", "above_valence_band_eV": 4.91, "below_conduction_band_eV": 0.86}, {"charges": "-3/-4", "above_valence_band_eV": 5.4, "below_conduction_band_eV": 0.37}], "formation_energy_with_fermi_level_at_valence_band_top_eV": {"+2": 4.33, "+1": 4.0, "0": 4.68, "-1": 7.97, "-2": 11.97, "-3": 16.88, "-4": 22.28}, "formation_energy_with_fermi_level_in_mid_gap_eV": 4.68, "growth_for_these_energies": {"chemical_potentials_from_elements_at_0_K_eV": {"Pt": 0.0, "C": 0.0}, "in_equilibrium_with": ["the phases into which the crystal would decompose, in its place", "elemental C", "elemental Pt"]}, "unpaired_electrons": {"+1": 1, "0": 0, "-1": 1, "-2": 2, "-3": 1, "-4": 0}, "capture_of_a_carrier": {"charge_before": -1, "captures": "hole", "zero_phonon_line_eV": 3.29, "relaxation_energy_eV": 1.42, "mean_phonon_energy_meV": null, "huang_rhys_factor": null, "classical_barrier_to_nonradiative_capture_eV": null, "emission_peak_if_radiative_eV": 1.86, "emission_width_at_300_K_eV": null}}, "bader_charges": {"method": "Bader's partition of r²SCAN's density in our DFT code, on VASP's structures and spins, in units of e. They are usually much smaller than formal charges.", "by_the_cell's_charge": {"0": {"guest": 0.86, "atom_that_it_replaces": 1.94, "nearest_neighbours": [{"element": "N", "count": 2, "mean_charge": -1.3, "in_the_perfect_crystal": -1.81}]}, "−1": {"guest": 0.59, "atom_that_it_replaces": 1.94, "nearest_neighbours": [{"element": "N", "count": 2, "mean_charge": -1.54, "in_the_perfect_crystal": -1.81}]}, "−2": {"guest": 0.39, "atom_that_it_replaces": 1.94, "nearest_neighbours": [{"element": "N", "count": 2, "mean_charge": -1.77, "in_the_perfect_crystal": -1.81}]}, "−3": {"guest": 0.13, "atom_that_it_replaces": 1.94, "nearest_neighbours": [{"element": "N", "count": 2, "mean_charge": -1.98, "in_the_perfect_crystal": -1.81}]}, "−4": {"guest": 0.21, "atom_that_it_replaces": 1.94, "nearest_neighbours": [{"element": "C", "count": 1, "mean_charge": 1.23, "in_the_perfect_crystal": 1.94}, {"element": "N", "count": 2, "mean_charge": -2.04, "in_the_perfect_crystal": -1.81}]}}}, "second_code": {"method": "Our DFT code repeated the stable states in r²SCAN as single points on VASP's structures and spins, with its own PAW files and its own energies of the elements. It then searched each for a lower electronic state, with the spin free and the atoms held. The structures, the band edges, any change in a larger supercell and any hydrogen-like estimate are taken from the first calculation, so those aren't checked. For a localised carrier only the closed shell at its structure was repeated, since its energy is taken from that.", "levels_above_valence_band": {"(+1/0)": {"VASP_eV": 0.68, "dft_eV": 0.71, "difference_as_percent_of_the_gap": 0.5}, "(0/−1)": {"VASP_eV": 3.29, "dft_eV": 3.25, "difference_as_percent_of_the_gap": -0.6}, "(−1/−2)": {"VASP_eV": 4.0, "dft_eV": 3.98, "difference_as_percent_of_the_gap": -0.4}, "(−2/−3)": {"VASP_eV": 4.91, "dft_eV": 4.86, "difference_as_percent_of_the_gap": -0.8}, "(−3/−4)": {"VASP_eV": 5.4, "dft_eV": 5.4, "difference_as_percent_of_the_gap": 0.0}}, "formation_energy_from_the_elements_in_mid_gap": {"VASP_eV": 4.61, "dft_eV": 4.68, "difference_as_percent": 1.5}, "search_by_charge": {"0": "It found no state more than 0.05 eV lower.", "−1": "It found no state more than 0.05 eV lower.", "−2": "It found no state more than 0.05 eV lower.", "−3": "It found no state more than 0.05 eV lower.", "−4": "It found no state more than 0.05 eV lower."}}, "g0w0": {"method": "Our DFT code ran G₀W₀ from r²SCAN, without spin–orbit coupling, on the host's own cell, with a k-mesh of 3×3×3, and on the defect's closed shells, with the supercell's 84 sites and one k-point. A closed shell's quasiparticle gives the level with the atoms held, and our own code corrects that for the cell's size, taking its charge as a point. VASP's energy of the relaxation that follows is added where an electron leaves, and subtracted where one arrives. A level that takes several electrons at once is the mean of its steps. These levels weren't converged in the cell's size or checked against measurements, and a d or f level can depend strongly on the functional from which G₀W₀ starts.", "host's_gap_eV": 7.07, "levels": {"(0/−1)": {"r²SCAN's_level_as_percent_of_HSE06's_gap": 57, "G₀W₀'s_level_above_its_valence_band_eV": 3.71, "as_percent_of_its_gap": 52, "steps": [{"from_charge": 0, "to_charge": -1, "G₀W₀'s_level_with_the_atoms_held_eV": 4.74, "r²SCAN's_relaxation_energy_eV": 1.16, "change_in_a_larger_supercell_eV": 0.12}]}, "(−3/−4)": {"r²SCAN's_level_as_percent_of_HSE06's_gap": 94, "G₀W₀'s_level_above_its_valence_band_eV": 6.08, "as_percent_of_its_gap": 86, "steps": [{"from_charge": -4, "to_charge": -3, "G₀W₀'s_level_with_the_atoms_held_eV": 4.97, "r²SCAN's_relaxation_energy_eV": 1.11, "change_in_a_larger_supercell_eV": 0.01}]}}}}, "HSE06": {"method": {"name": "HSE06 supercell at one k-point, with the atoms relaxed from where r²SCAN left them after a search in PBEsol, and also from where the other hybrid did, and from its own state with a further hole, and corrected for its size, with r²SCAN's changes of energy in a larger supercell of 168 atoms", "program": "Our DFT code, after the semilocal runs in VASP 6.6.1, with our own scripts for the search, the relaxations and the size correction", "known_error": "As it's run here, against 33 measured levels of 4d and 5d metals on a site (21 in Si or Ge), this method was 0.12 eV off on average, or 10% of the gap (32% at worst), and mostly too high, where guessing mid-gap is 26% off. Any that it didn't find in the gap (6) count as at its edge. That passed our mark. The tests of the method as it's run here weren't blind: the calculation, and our rules for which values count, were refined after results on those cases had been seen, though nothing was fitted to them. It usually binds a localised hole less deeply than the study in r²SCAN does."}, "values": {"host_band_gap_eV": 5.78, "stable_charges": [1, 0, -1, -2, -3, -4], "transition_levels": [{"charges": "+1/0", "above_valence_band_eV": 0.38, "below_conduction_band_eV": 5.4}, {"charges": "0/-1", "above_valence_band_eV": 3.1, "below_conduction_band_eV": 2.69}, {"charges": "-1/-2", "above_valence_band_eV": 3.87, "below_conduction_band_eV": 1.92}, {"charges": "-2/-3", "above_valence_band_eV": 4.72, "below_conduction_band_eV": 1.06}, {"charges": "-3/-4", "above_valence_band_eV": 5.41, "below_conduction_band_eV": 0.37}], "capture_of_a_carrier": {"charge_before": -1, "captures": "hole", "zero_phonon_line_eV": 3.1, "relaxation_energy_eV": 1.53, "mean_phonon_energy_meV": null, "huang_rhys_factor": null, "classical_barrier_to_nonradiative_capture_eV": null, "emission_peak_if_radiative_eV": 1.56, "emission_width_at_300_K_eV": null}}}, "DD-RSH-CAM": {"method": {"name": "DD-RSH-CAM supercell at one k-point, with the atoms relaxed from where r²SCAN left them after a search in PBEsol, and also from where the other hybrid did, and from its own state with a further hole, and corrected for its size, with r²SCAN's changes of energy in a larger supercell of 168 atoms", "program": "Our DFT code, after the semilocal runs in VASP 6.6.1, with our own scripts for the search, the relaxations and the size correction", "known_error": "As it's run here, against 31 measured levels of 4d and 5d metals on a site (21 in Si or Ge), this method was 0.17 eV off on average, or 13% of the gap (32% at worst), and mostly too high, where guessing mid-gap is 25% off. Any that it didn't find in the gap (6) count as at its edge. That passed our mark. It gave no value for 2 more. The tests of the method as it's run here weren't blind: the calculation, and our rules for which values count, were refined after results on those cases had been seen, though nothing was fitted to them. Localised holes have come out over 1 eV too deep, which for Li in MgO is over 150% of the measured depth."}, "values": {"host_band_gap_eV": 7.46, "stable_charges": [2, 1, 0, -1, -2, -3, -4], "transition_levels": [{"charges": "+2/+1", "above_valence_band_eV": 0.36, "below_conduction_band_eV": 7.1}, {"charges": "+1/0", "above_valence_band_eV": 1.86, "below_conduction_band_eV": 5.6}, {"charges": "0/-1", "above_valence_band_eV": 3.82, "below_conduction_band_eV": 3.64}, {"charges": "-1/-2", "above_valence_band_eV": 4.66, "below_conduction_band_eV": 2.8}, {"charges": "-2/-3", "above_valence_band_eV": 5.59, "below_conduction_band_eV": 1.87}, {"charges": "-3/-4", "above_valence_band_eV": 6.52, "below_conduction_band_eV": 0.93}], "capture_of_a_carrier": {"charge_before": -1, "captures": "hole", "zero_phonon_line_eV": 3.82, "relaxation_energy_eV": 1.8, "mean_phonon_energy_meV": 72, "huang_rhys_factor": null, "classical_barrier_to_nonradiative_capture_eV": 0.57, "emission_peak_if_radiative_eV": 2.02, "emission_width_at_300_K_eV": 0.9}}}}, "agreement": "The functionals r²SCAN, HSE06 and DD-RSH-CAM agree that this defect can turn positive (a donor level) or negative (an acceptor level), but not on its charges: in r²SCAN and HSE06 it is stable at a charge of +1, 0, −1, −2, −3 and −4; in DD-RSH-CAM at +2, +1, 0, −1, −2, −3 and −4. A level counts here however deep it is, and needn't dope the crystal. Of the levels that can be compared, (+1/0) differs most: r²SCAN, HSE06 and DD-RSH-CAM put it 12%, 7% and 25% of the way up their gaps, and differ by 18% of the gap. These results aren't independent: the hybrids start from r²SCAN's structures and spins, from each other's, or from their own with a further hole, and try no other charge, and r²SCAN takes HSE06's band edges. At a charge of +1 the two hybrids ended in different structures. Each tried the other's only where its notes say so, and no value of r²SCAN's comes from either. At a charge of +1 their spins differ, with a net moment of 1 μB in r²SCAN, 1 μB in HSE06 and 3 μB in DD-RSH-CAM.", "formation_energy_from_the_elements_in_mid_gap": {"about": "The guest comes from its element at 0 K, and any atom that it replaces returns to its own, so no compound limits their chemical potentials. The Fermi level is in the middle of HSE06's gap, and each method has its own lowest charge there. The elements have r²SCAN's structures and magnetic orders in each method, but for weak moments and moves worth under 0.05 eV, and any change that r²SCAN found in a larger supercell is added in each, unless the notes on HSE06 say otherwise. Unless it's noted otherwise, the r²SCAN and rev-vdW-DF2 values are VASP's, shifted by our DFT code's difference from it on single points in r²SCAN. The HSE06 value comes from the same code and supercells as its levels, with no dispersion forces. The rev-vdW-DF2 value comes from single points in VASP on r²SCAN's structures and spins, at each charge within 0.5 eV of the lowest in r²SCAN. HSE06's and rev-vdW-DF2's formation energies haven't been checked against measurements. HSE06's value rests on elemental Pt, and a hybrid is poorly suited to a metal with partly filled d bands.", "r²SCAN": {"program": "VASP, shifted towards our DFT code", "charge": 0, "energy_eV": 4.68}, "HSE06": {"program": "our DFT code", "charge": 0, "energy_eV": 4.93, "by_charge_with_fermi_level_at_valence_band_top_eV": {"+1": 4.55, "0": 4.93, "−1": 8.02, "−2": 11.89, "−3": 16.61, "−4": 22.02}}, "rev-vdW-DF2": {"program": "VASP, shifted towards our DFT code", "charge": 0, "energy_eV": 4.62}, "agreement": {"on_the_sign": "they agree", "spread_eV": 0.31, "spread_as_percent_of_the_mean_size": 7}}, "explaining_quantities": {"about": "These are for the first supercell, and the charges that came out stable, except those whose energy is only an estimate. Each functional relaxes from the last one's structure, and stops once it's predicted to gain under 8 meV more (16 in r²SCAN, after its first step), so distances may be a few hundredths of an Å off its own minimum, or still the last one's. One k-point can split bonds that should be equal, by as much as 6% for a soft centre in a narrow gap, and so a splitting of that size doesn't show a real distortion. A guest's move off its site may be false too. Orbitals are Kohn–Sham ones at the supercell's one k-point, which misses the band edges, and count from that functional's own valence-band top with no correction for the cell's charge, so they aren't transition levels. The nearest atoms needn't all be bonded.", "host_band_edges_on_r²SCAN's_structure_with_the_mean_potentials_aligned": {"r²SCAN": {"valence_band_top_eV": 0.0, "conduction_band_bottom_eV": 4.94}, "HSE06": {"valence_band_top_eV": -0.61, "conduction_band_bottom_eV": 5.17}}, "host_static_permittivity_in_r²SCAN_principal_values": [5.0, 5.1, 8.9], "r²SCAN": {"moments_and_shares": "within VASP's atomic spheres", "nearest_atoms_of_the_replaced_atom_Å": {"N": [1.21, 1.21]}, "by_charge": {"+1": {"nearest_atoms_Å": {"N": [1.71, 1.73]}, "guest_off_its_site_Å": 0.77, "largest_move_of_a_host_atom_Å": 0.55, "percent_of_the_trapped_carrier_on_the_guest": 51}, "0": {"nearest_atoms_Å": {"N": [1.7, 1.7]}, "guest_off_its_site_Å": 0.36, "largest_move_of_a_host_atom_Å": 0.53, "the_cell's_moment_μB": 0, "highest_filled_orbital": {"eV": 0.09, "percent_on_the_guest": 21}, "lowest_empty_orbital": {"eV": 2.55, "percent_on_the_guest": 51}}, "-1": {"nearest_atoms_Å": {"N": [1.75, 1.82]}, "guest_off_its_site_Å": 0.44, "largest_move_of_a_host_atom_Å": 1.31, "the_cell's_moment_μB": 1, "moment_on_the_guest_μB": 0.41, "highest_filled_orbital": {"eV": 1.62, "percent_on_the_guest": 53}, "lowest_empty_orbital": {"eV": 2.66, "percent_on_the_guest": 50}}, "-2": {"nearest_atoms_Å": {"N": [1.79, 1.92]}, "guest_off_its_site_Å": 0.57, "largest_move_of_a_host_atom_Å": 1.55, "the_cell's_moment_μB": 2, "moment_on_the_guest_μB": 0.92, "highest_filled_orbital": {"eV": 2.33, "percent_on_the_guest": 56}, "lowest_empty_orbital": {"eV": 3.47, "percent_on_the_guest": 60}}, "-3": {"nearest_atoms_Å": {"N": [1.96, 1.97]}, "guest_off_its_site_Å": 0.78, "largest_move_of_a_host_atom_Å": 1.26, "the_cell's_moment_μB": 1, "moment_on_the_guest_μB": 0.62, "highest_filled_orbital": {"eV": 2.66, "percent_on_the_guest": 74}, "lowest_empty_orbital": {"eV": 3.44, "percent_on_the_guest": 71}}, "-4": {"nearest_atoms_Å": {"N": [2.01, 2.02], "C": [2.08]}, "guest_off_its_site_Å": 1.21, "largest_move_of_a_host_atom_Å": 1.4, "the_cell's_moment_μB": 0, "highest_filled_orbital": {"eV": 2.57, "percent_on_the_guest": 66}, "lowest_empty_orbital": {"eV": 4.98, "percent_on_the_guest": 2}}}}, "HSE06": {"moments_and_shares": "Hirshfeld's and Voronoi's, in our DFT code", "nearest_atoms_of_the_replaced_atom_Å": {"N": [1.2, 1.2]}, "by_charge": {"+1": {"nearest_atoms_Å": {"N": [1.73, 1.76]}, "guest_off_its_site_Å": 0.97, "largest_move_of_a_host_atom_Å": 0.64, "the_cell's_moment_μB": 1, "moment_on_the_guest_μB": 0.35, "highest_filled_orbital": {"eV": 0.04, "percent_on_the_guest": 21}, "lowest_empty_orbital": {"eV": 2.48, "percent_on_the_guest": 29}}, "0": {"nearest_atoms_Å": {"N": [1.69, 1.69]}, "guest_off_its_site_Å": 0.36, "largest_move_of_a_host_atom_Å": 0.53, "the_cell's_moment_μB": 0, "highest_filled_orbital": {"eV": 0.1, "percent_on_the_guest": 24}, "lowest_empty_orbital": {"eV": 3.5, "percent_on_the_guest": 35}}, "-1": {"nearest_atoms_Å": {"N": [1.74, 1.81]}, "guest_off_its_site_Å": 0.47, "largest_move_of_a_host_atom_Å": 1.32, "the_cell's_moment_μB": 1, "moment_on_the_guest_μB": 0.41, "highest_filled_orbital": {"eV": 1.49, "percent_on_the_guest": 37}, "lowest_empty_orbital": {"eV": 3.63, "percent_on_the_guest": 37}}, "-2": {"nearest_atoms_Å": {"N": [1.79, 1.91]}, "guest_off_its_site_Å": 0.58, "largest_move_of_a_host_atom_Å": 1.54, "the_cell's_moment_μB": 2, "moment_on_the_guest_μB": 0.95, "highest_filled_orbital": {"eV": 2.33, "percent_on_the_guest": 38}, "lowest_empty_orbital": {"eV": 4.51, "percent_on_the_guest": 41}}, "-3": {"nearest_atoms_Å": {"N": [1.94, 1.95]}, "guest_off_its_site_Å": 0.8, "largest_move_of_a_host_atom_Å": 1.26, "the_cell's_moment_μB": 1, "moment_on_the_guest_μB": 0.66, "highest_filled_orbital": {"eV": 2.5, "percent_on_the_guest": 54}, "lowest_empty_orbital": {"eV": 4.55, "percent_on_the_guest": 56}}, "-4": {"nearest_atoms_Å": {"N": [1.99, 2.02], "C": [2.06]}, "guest_off_its_site_Å": 1.22, "largest_move_of_a_host_atom_Å": 1.35, "the_cell's_moment_μB": 0, "highest_filled_orbital": {"eV": 2.46, "percent_on_the_guest": 44}, "lowest_empty_orbital": {"eV": 5.85, "percent_on_the_guest": 1}}}}, "DD-RSH-CAM": {"moments_and_shares": "Hirshfeld's and Voronoi's, in our DFT code", "nearest_atoms_of_the_replaced_atom_Å": {"N": [1.19, 1.19]}, "by_charge": {"+2": {"nearest_atoms_Å": {"N": [1.77, 1.87, 2.12]}, "guest_off_its_site_Å": 1.22, "largest_move_of_a_host_atom_Å": 1.39, "the_cell's_moment_μB": 0, "moment_on_the_guest_μB": 0.29, "highest_filled_orbital": {"eV": -0.04, "percent_on_the_guest": 1}, "lowest_empty_orbital": {"eV": 3.45, "percent_on_the_guest": 34}}, "+1": {"nearest_atoms_Å": {"N": [1.83, 1.89, 2.18]}, "guest_off_its_site_Å": 1.32, "largest_move_of_a_host_atom_Å": 0.36, "the_cell's_moment_μB": 3, "moment_on_the_guest_μB": 0.53, "highest_filled_orbital": {"eV": 0.07, "percent_on_the_guest": 12}, "lowest_empty_orbital": {"eV": 4.19, "percent_on_the_guest": 20}}, "0": {"nearest_atoms_Å": {"N": [1.68, 1.68]}, "guest_off_its_site_Å": 0.38, "largest_move_of_a_host_atom_Å": 0.53, "the_cell's_moment_μB": 0, "highest_filled_orbital": {"eV": 0.12, "percent_on_the_guest": 28}, "lowest_empty_orbital": {"eV": 5.12, "percent_on_the_guest": 35}}, "-1": {"nearest_atoms_Å": {"N": [1.75, 1.82]}, "guest_off_its_site_Å": 0.5, "largest_move_of_a_host_atom_Å": 1.3, "the_cell's_moment_μB": 1, "moment_on_the_guest_μB": 0.44, "highest_filled_orbital": {"eV": 1.2, "percent_on_the_guest": 36}, "lowest_empty_orbital": {"eV": 5.39, "percent_on_the_guest": 33}}, "-2": {"nearest_atoms_Å": {"N": [1.78, 1.92]}, "guest_off_its_site_Å": 0.58, "largest_move_of_a_host_atom_Å": 1.48, "the_cell's_moment_μB": 2, "moment_on_the_guest_μB": 0.98, "highest_filled_orbital": {"eV": 2.2, "percent_on_the_guest": 32}, "lowest_empty_orbital": {"eV": 6.41, "percent_on_the_guest": 38}}, "-3": {"nearest_atoms_Å": {"N": [1.95, 1.95]}, "guest_off_its_site_Å": 0.83, "largest_move_of_a_host_atom_Å": 1.24, "the_cell's_moment_μB": 1, "moment_on_the_guest_μB": 0.74, "highest_filled_orbital": {"eV": 2.32, "percent_on_the_guest": 45}, "lowest_empty_orbital": {"eV": 6.57, "percent_on_the_guest": 58}}, "-4": {"nearest_atoms_Å": {"N": [1.97, 2.02], "C": [2.04]}, "guest_off_its_site_Å": 1.23, "largest_move_of_a_host_atom_Å": 1.28, "the_cell's_moment_μB": 0, "highest_filled_orbital": {"eV": 2.43, "percent_on_the_guest": 36}, "lowest_empty_orbital": {"eV": 7.51, "percent_on_the_guest": 2}}}}}, "structure": {"host": {"relaxed_in": "r²SCAN", "relaxed_by": "our DFT code", "cell": {"a": 5.467, "b": 13.926, "c": 4.85}, "sites": [["Si", "8b", 0.097, 0.2023, 0], ["C", "4a", 0, 0, 0.0491], ["N", "8b", 0.0282, 0.0856, 0.0553], ["N", "8b", 0.1257, 0.228, 0.6543]], "starting_structure": "a calculated one from the Materials Project"}, "defect_in_r²SCAN": {"supercell_vectors_Å": [[10.935, 0.0, 0.0], [5.467, -6.963, -7.274], [5.467, 6.963, -7.274]], "the_16_nearest_atoms_from_the_guest_by_charge_Å": {"+1": [["N", 0.39, 1.64, -0.31], ["N", 0.3, -1.62, -0.52], ["N", -1.83, -1.14, 1.41], ["C", -2.28, -0.03, 1.67], ["Si", -0.13, -3.24, -0.91], ["N", -2.61, 1.1, 1.89], ["Si", 1.0, 3.16, -0.88], ["C", 3.15, 0.08, 1.76], ["Si", -1.72, -2.88, 1.49], ["N", 3.0, 1.28, 1.73], ["N", -2.0, -1.22, -2.9], ["C", -2.24, -0.04, -3.03], ["N", -1.63, -3.44, -0.13], ["N", 3.29, -1.12, 1.84], ["N", -0.23, -3.24, 2.26], ["N", -0.27, 4.04, -0.14]], "0": [["N", 0.22, 1.68, -0.14], ["N", -0.22, -1.69, -0.13], ["Si", -0.58, -3.27, -0.57], ["Si", 0.58, 3.27, -0.58], ["C", 2.76, 0.13, 2.03], ["C", -2.77, -0.14, 2.03], ["N", 2.64, 1.33, 1.97], ["N", -2.64, -1.33, 1.97], ["N", 2.9, -1.06, 2.14], ["N", 2.43, 1.23, -2.6], ["N", -2.91, 1.06, 2.15], ["N", -2.45, -1.23, -2.6], ["C", -2.66, -0.05, -2.74], ["C", 2.66, 0.05, -2.74], ["N", 2.09, 3.51, 0.18], ["N", -2.09, -3.51, 0.18]], "-1": [["N", 0.68, 1.54, -0.49], ["N", -0.7, -1.57, 0.59], ["Si", -0.44, -2.95, -0.42], ["Si", 0.88, 3.19, -0.57], ["C", -2.63, 0.13, 2.25], ["N", -2.55, -1.07, 2.33], ["Si", -1.85, -2.58, 1.74], ["C", 2.98, 0.29, 2.12], ["N", -0.48, -2.96, -2.14], ["C", -2.55, 0.16, -2.67], ["N", -2.51, -1.05, -2.59], ["N", -2.77, 1.34, 2.28], ["N", 0.96, -3.73, 0.23], ["N", 2.88, 1.49, 2.09], ["N", 3.09, -0.91, 2.22], ["N", -2.63, 1.36, -2.72]], "-2": [["N", 0.9, 1.52, -0.34], ["N", -1.0, -1.6, 0.36], ["Si", -0.41, -2.98, -0.43], ["Si", 1.03, 3.14, -0.56], ["C", -2.39, 0.16, 2.39], ["Si", -1.7, -2.54, 1.69], ["N", -2.2, -1.01, 2.58], ["C", -2.43, 0.17, -2.73], ["N", -0.36, -2.98, -2.16], ["N", -2.38, -1.04, -2.68], ["N", -2.64, 1.35, 2.28], ["N", 1.1, -3.57, 0.21], ["C", 3.13, 0.33, 2.09], ["N", 3.02, 1.53, 2.06], ["N", -2.51, 1.37, -2.76], ["N", 3.26, -0.87, 2.2]], "-3": [["N", 1.08, 1.63, -0.03], ["N", -1.1, -1.63, -0.04], ["Si", -0.75, -2.98, -0.96], ["Si", 0.75, 2.99, -0.96], ["C", -2.82, -0.03, 1.86], ["C", 2.83, 0.04, 1.84], ["Si", -2.03, -2.65, 1.19], ["Si", 2.04, 2.67, 1.19], ["N", -2.71, -1.22, 2.01], ["N", 2.75, 1.24, 1.97], ["N", 2.99, -1.16, 1.85], ["N", -3.01, 1.17, 1.83], ["N", 0.68, -3.77, -0.29], ["N", -0.68, 3.78, -0.3], ["C", 0.0, 0.0, 3.91], ["N", -0.66, -3.27, 2.16]], "-4": [["N", 0.76, 1.81, -0.45], ["N", -1.38, -1.47, -0.19], ["C", 1.7, 0.13, 1.21], ["N", 2.21, -1.04, 1.5], ["N", 2.11, 1.28, 1.68], ["Si", 1.53, 2.72, 0.91], ["Si", -1.21, -2.8, -1.2], ["Si", 0.24, 3.18, -1.23], ["Si", -2.5, -2.48, 0.91], ["C", -0.52, 0.08, 3.65], ["C", -3.34, 0.11, 1.57], ["N", -3.19, -1.07, 1.73], ["N", 0.14, -3.75, -0.57], ["N", 0.12, 3.34, 1.88], ["N", -0.48, -1.13, 3.67], ["Si", 2.66, -2.56, 1.16]]}}}, "notes": {"on all the methods": ["Charges from +2 to −4 were calculated, in a supercell of 84 atoms whose images lie 10.9 Å apart. There, at one mean-value k-point, away from Γ, VASP relaxed 135 defect structures with PBEsol, and then, with r²SCAN, the best at each charge that the defect held. A relaxation stops, often at its first step in the second functional, once it is predicted to gain under 4 meV more in the first or 8 meV in the second (16 after its first step), and that gain is counted. One that runs out of steps may have up to 50 meV left. The size correction (after Kumagai and Oba) uses a static permittivity of 5.0 to 8.9 by axis. Of the structures in PBEsol, 84 began from random distortions, at charges of +2, +1, 0, −1, −2, −3 and −4, and three of these came to no usable end. Where PBEsol left other forms near the best there, the lowest few were relaxed in r²SCAN too. Last, eight in PBEsol began from the best structure of a nearby charge. That stage, with its finds carried to nearby charges, lowered the first supercell's own state by 0.51 eV at −1, 0.25 eV at −2 and 0.30 eV at −3. Since the first supercell's size can decide between close structures, four more of them, at charges of 0, −1 and −4, were relaxed in r²SCAN in a larger one too. No clearly lower state came of that.", "An electron that might trap itself beside it wasn't sought.", "Only the nearest neighbours are listed, so longer bonds may be left out.", "Every value leaves out spin–orbit coupling, which in r²SCAN hardly changes the host's gap. It is strong in the 5d shell of Pt, so any level or spin that involves that shell is less sure.", "The host was relaxed with its symmetry kept. On a coarser k-mesh that both codes took, VASP's gap with the supercell's PAW files differs from our DFT code's in HSE06 by +0.001 eV (+0.0%), and in DD-RSH-CAM by +0.026 eV (+0.4%).", "DD-RSH-CAM's share of exact exchange comes from the electronic permittivity in r²SCAN, and wasn't made self-consistent. Fitted to the screening in the random-phase approximation on r²SCAN's bands, its inverse range is 1.31 Å⁻¹.", "The search can still miss a lower structure. In 91 settled defects of a random sample, twelve further random starting structures at each charge that they held lowered the least energy at some Fermi level by over 0.1 eV in 11, in r²SCAN's first supercell. The median of those falls was 0.4 eV (17% of the gap), and the largest 1.9 eV. Counting unstable charges too, 27 of 424 states fell by over 0.1 eV. This record's values include no such further random structures.", "At a charge of −2 and −3, the stage with random starts replaced the search's earlier state, for a gain of under 0.5 eV. That earlier state didn't go on to any larger supercell or hybrid, where it could be the lower. ", "To scale any error here, 0.1 eV is 1.7% of this crystal's gap in HSE06. The tests and other runs of ours that the methods' notes cite mostly used earlier builds of the programs."], "on r²SCAN": ["Aligned by the mean electrostatic potential, HSE06's valence-band top lies 0.61 eV below r²SCAN's, and its conduction-band bottom 0.23 eV above r²SCAN's, whose gap is 4.94 eV with the supercell's settings. Unless it is said below, a deep level stays put while those edges move, so its depth changes by that edge's shift.", "With r²SCAN, VASP also relaxed the states that are stable or nearly so in a larger supercell, of 168 atoms whose images lie 13.9 Å apart, and corrected them likewise. That changed their energies by +0.05 eV at +2, −0.09 eV at +1 with the hole trapped, −0.10 eV at +1 with the hole trapped in another way, −0.15 eV at 0, −0.03 eV at −1, +0.05 eV at −2, +0.19 eV at −3 and +0.20 eV at −4. The results include those changes, while the structures and the relaxation that follows a capture are the first cell's. Any other charge takes the change of the nearest one that was repeated without a trapped carrier. Counting from the valence-band top, the first cell alone gave (+1/0) at 0.73 eV; (0/−1) at 3.17 eV; (−1/−2) at 3.93 eV; (−2/−3) at 4.77 eV; (−3/−4) at 5.40 eV. A still larger cell might move (0/−1), (−2/−3) and the formation energy by up to as much again, either way.", "At the level (+1/0) the hole is localised on and around one Pt (one with 2 N neighbours). Its energy is taken from the orbital that it empties, in the distorted cell with that orbital filled, since r²SCAN would spread it out, and moves with the valence-band top from r²SCAN to HSE06.", "At a charge of 0, it has 2 N at 1.70 Å, where C had 2 N at 1.20 Å, and lies 0.4 Å off the site. At a charge of −1, with one unpaired electron and 89% of the atoms' spin on one Pt and one N, it has 2 N at 1.75 to 1.82 Å, where C had 2 N at 1.20 Å, and lies 0.4 Å off the site, and one N atom has moved 1.3 Å away from the defect's site. At a charge of −2, with two unpaired electrons and 87% of the atoms' spin on one Pt and one N, it has 2 N at 1.79 to 1.92 Å, where C had 2 N at 1.20 Å, and lies 0.6 Å off the site, and one N atom has moved 1.6 Å away from the defect's site. At a charge of −3, with one unpaired electron and 71% of the atoms' spin on one Pt, it has 2 N at 1.96 Å, where C had 2 N at 1.20 Å, and lies 0.8 Å off the site, and 2 N atoms have moved 1.2 to 1.3 Å away from the defect's site. At a charge of −4, it has 2 N at 2.02 Å and 1 C at 2.08 Å, where C had 2 N at 1.20 Å, and lies 1.2 Å off the site, and 2 N atoms have moved 1.1 to 1.4 Å away from the defect's site. At a charge of +1 the defect has the localised hole. 51% of its orbital is on one Pt, with 37% in all on two N nearby. The Pt's 2 bonds to N, of 1.70 Å, lengthen by 0.01 Å. The angle between those two bonds closes from 171° to 143°.", "At a charge of +2 it or the atoms near it can rearrange, but the best such structure that was found misses being stable by 0.33 eV where it comes nearest: it has 2 N at 1.72 to 1.77 Å, where C had 2 N at 1.20 Å, and lies 1.1 Å off the site, and one N atom has moved 1.0 Å away from the defect's site.", "By these energies the crystal can't form from N₂ at 1000 K and 1 bar (−1.03 eV for N), so, of the growths that its competing phases allow, the one that needs the least of that gas is taken, whether or not it is the best. These energies put the crystal 82 meV per atom above its competing phases of other formulas, so it is taken as level with them, which narrows the chemical potentials' range or fixes them.", "At a charge of −1 the defect can capture a hole from the valence-band top, which frees 3.29 eV. The atoms then move, by 8.2 amu^½ Å in mass-weighted distance, and give 1.42 eV to phonons, so the emission peaks at 1.86 eV. Of that relaxation, 0.25 eV is the correction for the cell's size, mostly for the ions' polarisation beyond it. The motion and its forces are only those within the cell. Any error in HSE06's gap passes into these energies. So this capture's relaxation probably includes a step from one well to another, which one pair of parabolas doesn't describe, and no phonon energy, Huang–Rhys factor, barrier or width is given. This isn't the light of a transition within Pt's own d or f shells, which wasn't calculated. The hole is taken from its band's edge, though by this method it first traps itself in this crystal, by 0.30 eV, which would lower the zero-phonon line by as much. In our tests of an earlier version of this method in GaN, emission peaks were 0.15 to 0.9 eV too low, or 4 to 26% of its gap.", "Where Pt has a partly filled d or f shell, its levels are less sure, since r²SCAN misplaces such a shell.", "By this method a hole also traps itself in the perfect crystal, by 0.30 eV, so no more than the rest of its depth binds it to the defect.", "With the Fermi level less than 0.20 eV below the conduction-band bottom its energy is below zero, so it would form until it had pushed the Fermi level back. No growth is in equilibrium with so unstable a crystal. ", "The supercell's shape and volume were held, and the strain around this Pt reaches its images, so the formation energies may be too high or too low.", "The size correction reaches 3.4 eV in the first supercell, so the energy at a charge of −3 and −4 is less sure. By this method, the last electron at a charge of −3 and −4 is bound hardly more deeply, if at all, than one that traps itself in the perfect crystal, which gains 1.38 eV with its self-interaction avoided. So it may belong or pass to the host, and those charges may not be stable. HSE06 often makes so wide a gap too narrow, by a few tenths of an eV or, in the widest, by over 2 eV, so levels may lie further from one edge or both than is given, and one just inside the true gap may be missed. The edges' error also passes into the formation energies of charged states, and of those with a shallow or localised carrier.", "The chemical potentials rest on energies at 0 K in r²SCAN, by our DFT code, of the elements, the host and any competing phases, each relaxed within its symmetry and searched for lower magnetic states in small cells. Those phases were picked from lists of known and predicted crystals by earlier calculations and learned potentials' estimates, so one may have been missed. Unmeasured cells that seem to be only the host with a little of the guest weren't counted."], "on HSE06": ["Our DFT code then relaxed the perfect cell and 15 of the defect's structures in HSE06, on the same lattice. The perfect cell's atoms moved by up to 0.01 Å, which gained 0.07 eV, and the defect's structures were given the same moves beforehand. The valence-band top and the gap of 5.78 eV are HSE06's by our DFT code for the crystal's own cell, whose atoms were relaxed likewise, but on a k-mesh and with its symmetry kept. That widened the gap by 0.01 eV.", "At each structure's end our DFT code searched for a lower electronic state, with the net spin free. The atoms were held in that search, so it can miss a state that is lower only once they have moved. For the states that count it found none more than 0.03 eV lower.", "At a charge of +2 the defect was also relaxed from the structure and spin that it first had in DD-RSH-CAM, which gave the state that counts, whose gain on relaxing is from there. At a charge of +1 the defect was also relaxed from the structure and spin that it first had in DD-RSH-CAM, which gave no clearly lower state that it holds tightly. At a charge of −1 the defect was also relaxed from the structure and spin that it first had in DD-RSH-CAM, which gave no clearly lower state that it holds tightly. At a charge of −2 the defect was also relaxed from the structure and spin that it first had in DD-RSH-CAM, which gave no clearly lower state that it holds tightly. At a charge of −4 the defect was also relaxed from the structure and spin that it first had in DD-RSH-CAM, which gave no clearly lower state that it holds tightly. At a charge of −1 the defect was also relaxed from this hybrid's state at a charge of −2, with a further hole put on another N nearby, which gave no clearly lower state with that hole trapped.", "With r²SCAN, VASP also relaxed the states that are stable or nearly so in a larger supercell, of 168 atoms whose images lie 13.9 Å apart, and corrected them likewise. That changed their energies by +0.05 eV at +2, −0.10 eV at +1, −0.15 eV at 0, −0.03 eV at −1, +0.05 eV at −2, +0.19 eV at −3 and +0.20 eV at −4. HSE06 wasn't run in that cell, and its energies at those charges are given the same changes. A still larger cell might move a level by up to as much again, either way. Any other charge takes the change of the nearest one that was repeated without a trapped carrier. Where its own hole is spread and not trapped, that state takes the change of the one without it.", "As the Fermi level rises through the gap, the defect's charge goes from +1 to 0, then −1, then −2, then −3, then −4. (+1/0) lies 0.38 eV above the valence-band top and 5.40 eV below the conduction-band bottom. (0/−1) lies 3.10 eV above the valence-band top and 2.69 eV below the conduction-band bottom. (−1/−2) lies 3.87 eV above the valence-band top and 1.92 eV below the conduction-band bottom. (−2/−3) lies 4.72 eV above the valence-band top and 1.06 eV below the conduction-band bottom. (−3/−4) lies 5.41 eV above the valence-band top and 0.37 eV below the conduction-band bottom.", "Counting from the valence-band top, the study from r²SCAN's energies, in HSE06's gap of 5.77 eV on r²SCAN's structure, has (+1/0) at 0.68 eV; (0/−1) at 3.29 eV; (−1/−2) at 4.00 eV; (−2/−3) at 4.91 eV; (−3/−4) at 5.40 eV. That study's energy at a charge of +1 isn't plain r²SCAN's, whose self-interaction tends to spread a carrier. The trapped hole's energy is taken from its orbital, as calculated in the same structure without that carrier.", "At a charge of 0, it has 2 N at 1.69 Å, where C had 2 N at 1.20 Å, and lies 0.4 Å off the site. At a charge of +1, with one unpaired electron and 66% of the atoms' spin on two N, it has 2 N at 1.73 to 1.76 Å, where C had 2 N at 1.20 Å, and lies 1.0 Å off the site. At a charge of −1, with one unpaired electron and 83% of the atoms' spin on one N and one Pt, it has 2 N at 1.74 to 1.81 Å, where C had 2 N at 1.20 Å, and lies 0.5 Å off the site, and one N atom has moved 1.3 Å away from the defect's site. At a charge of −2, with two unpaired electrons and 78% of the atoms' spin on one Pt and one N, it has 2 N at 1.79 to 1.91 Å, where C had 2 N at 1.20 Å, and lies 0.6 Å off the site, and one N atom has moved 1.5 Å away from the defect's site. At a charge of −3, with one unpaired electron and 66% of the atoms' spin on one Pt, it has 2 N at 1.94 Å, where C had 2 N at 1.20 Å, and lies 0.8 Å off the site, and 2 N atoms have moved 1.2 to 1.3 Å away from the defect's site.", "At a charge of +2 it can rearrange, but the best such structure that was found misses being stable by 0.04 eV where it comes nearest: it has 2 N at 1.71 to 1.89 Å, where C had 2 N at 1.20 Å, and lies 1.2 Å off the site, and one N atom has moved 1.4 Å away from the defect's site, and two N have formed a bond of 1.56 Å.", "The defect's own relaxation in HSE06 gained 0.20 eV at +2, 0.13 eV at +1, 0.05 eV at 0, 0.02 eV at −1, 0.03 eV at −2, 0.04 eV at −3 and 0.05 eV at −4. With self-interaction taken out, the study in r²SCAN traps a hole 0.68 eV from the valence-band top, at a charge of +1. Methods can differ by half an eV or more on such a carrier, even on one structure.", "At a charge of −1 the defect can capture a hole from the valence-band top, which frees 3.10 eV. The atoms then move, by 8.0 amu^½ Å in mass-weighted distance, and give 1.53 eV to phonons, so the emission peaks at 1.56 eV. Of that relaxation, 0.25 eV is the correction for the cell's size, mostly for the ions' polarisation beyond it. The motion and its forces are only those within the cell. Any error in HSE06's gap passes into these energies. So this capture's relaxation probably includes a step from one well to another, which one pair of parabolas doesn't describe, and no phonon energy, Huang–Rhys factor, barrier or width is given. This isn't the light of a transition within Pt's own d or f shells, which wasn't calculated. This hybrid's light, as it's calculated here, wasn't checked against measurement.", "Where Pt has a partly filled d or f shell, its levels are less sure, since its starting structures and spins come from semilocal functionals, and a hybrid too can misplace such a shell.", "In the study in r²SCAN, the last electron at a charge of −3 and −4 is bound hardly more deeply, if at all, than one that traps itself in the perfect crystal, which gains 1.38 eV with its self-interaction avoided. So it may belong or pass to the host, and those charges may not be stable. HSE06 often makes so wide a gap too narrow, by a few tenths of an eV or, in the widest, by over 2 eV, so levels may lie further from one edge or both than is given, and one just inside the true gap may be missed.", "The search can miss holes that are trapped on separate anions, and the hybrid was given a further start for them only where its notes say so, on one choice of atoms. So a state with several holes may lie lower than any here, by some tenths of an eV or more, which would move or add levels on the valence band's side.", "A further hole began with its spin parallel to the others. "], "on DD-RSH-CAM": ["Our DFT code then relaxed the perfect cell and 15 of the defect's structures in DD-RSH-CAM, on the same lattice. The perfect cell's atoms moved by up to 0.05 Å, which gained 0.36 eV, and the defect's structures were given the same moves beforehand. The valence-band top and the gap of 7.46 eV are DD-RSH-CAM's by our DFT code for the crystal's own cell, whose atoms were relaxed likewise, but on a k-mesh and with its symmetry kept. That widened the gap by 0.04 eV. DD-RSH-CAM's share of exact exchange falls from 100% at short range to 30% at long range, which is the inverse of the crystal's electronic permittivity, and is half way between at 0.4 Å.", "At each structure's end our DFT code searched for a lower electronic state, with the net spin free. The atoms were held in that search, so it can miss a state that is lower only once they have moved. At a charge of +2 the state that counts is that search's, with opposed moments and no net spin, and lies 0.14 eV below the state with no net spin from which the search began, which is part of its gain on relaxing.", "At a charge of +2 the defect was also relaxed from the structure and spin that it first had in HSE06, which gave no clearly lower state that it holds tightly. At a charge of −1 the defect was also relaxed from the structure and spin that it first had in HSE06, which gave no clearly lower state that it holds tightly. At a charge of −2 the defect was also relaxed from the structure and spin that it first had in HSE06, which gave no clearly lower state that it holds tightly. At a charge of −4 the defect was also relaxed from the structure and spin that it first had in HSE06, which gave no clearly lower state that it holds tightly. At a charge of −1 the defect was also relaxed from this hybrid's state at a charge of −2, with a further hole put on another N nearby, which gave no clearly lower state with that hole trapped.", "With r²SCAN, VASP also relaxed the states that are stable or nearly so in a larger supercell, of 168 atoms whose images lie 13.9 Å apart, and corrected them likewise. That changed their energies by +0.05 eV at +2, −0.10 eV at +1, −0.15 eV at 0, −0.03 eV at −1, +0.05 eV at −2, +0.19 eV at −3 and +0.20 eV at −4. DD-RSH-CAM wasn't run in that cell, and its energies at those charges are given the same changes. A still larger cell might move a level by up to as much again, either way. Any other charge takes the change of the nearest one that was repeated without a trapped carrier. Where its own hole is spread and not trapped, that state takes the change of the one without it.", "As the Fermi level rises through the gap, the defect's charge goes from +2 to +1, then 0, then −1, then −2, then −3, then −4. (+2/+1) lies 0.36 eV above the valence-band top and 7.10 eV below the conduction-band bottom. (+1/0) lies 1.86 eV above the valence-band top and 5.60 eV below the conduction-band bottom. (0/−1) lies 3.82 eV above the valence-band top and 3.64 eV below the conduction-band bottom. (−1/−2) lies 4.66 eV above the valence-band top and 2.80 eV below the conduction-band bottom. (−2/−3) lies 5.59 eV above the valence-band top and 1.87 eV below the conduction-band bottom. (−3/−4) lies 6.52 eV above the valence-band top and 0.93 eV below the conduction-band bottom.", "Counting from the valence-band top, the study from r²SCAN's energies, in HSE06's gap of 5.8 eV, has (+1/0) at 0.68 eV; (0/−1) at 3.29 eV; (−1/−2) at 4.00 eV; (−2/−3) at 4.91 eV; (−3/−4) at 5.40 eV. That puts (+1/0) 5.10 eV, (0/−1) 2.48 eV, (−1/−2) 1.77 eV, (−2/−3) 0.86 eV and (−3/−4) 0.37 eV below HSE06's conduction-band bottom. That study's energy at a charge of +1 isn't plain r²SCAN's, whose self-interaction tends to spread a carrier. The trapped hole's energy is taken from its orbital, as calculated in the same structure without that carrier.", "At a charge of 0, it has 2 N at 1.68 Å, where C had 2 N at 1.19 Å, and lies 0.4 Å off the site. At a charge of +1, with three unpaired electrons and 70% of the atoms' spin on two N, it has 3 N at 1.83 to 2.18 Å, where C had 2 N at 1.19 Å, and lies 1.3 Å off the site. At a charge of −1, with one unpaired electron and 72% of the atoms' spin on one N and one Pt, it has 2 N at 1.75 to 1.82 Å, where C had 2 N at 1.19 Å, and lies 0.5 Å off the site, and one N atom has moved 1.3 Å away from the defect's site. At a charge of +2, it has 3 N at 1.77 to 2.12 Å, where C had 2 N at 1.19 Å, and lies 1.2 Å off the site, and one N atom has moved 1.4 Å away from the defect's site, and two N have formed a bond of 1.49 Å. At a charge of −2, with two unpaired electrons and 81% of the atoms' spin on one Pt and one N, it has 2 N at 1.78 to 1.92 Å, where C had 2 N at 1.19 Å, and lies 0.6 Å off the site, and one N atom has moved 1.5 Å away from the defect's site.", "The defect's own relaxation in DD-RSH-CAM gained 0.79 eV at +2, 0.30 eV at +1, 0.21 eV at 0, 0.19 eV at −1, 0.30 eV at −2, 0.25 eV at −3 and 0.36 eV at −4. With self-interaction taken out, the study in r²SCAN traps a hole 0.68 eV from the valence-band top, at a charge of +1. Methods can differ by half an eV or more on such a carrier, even on one structure.", "At a charge of −1 the defect can capture a hole from the valence-band top, which frees 3.82 eV. The atoms then move, by 7.0 amu^½ Å in mass-weighted distance, and give 1.80 eV to phonons, so the emission peaks at 2.02 eV. Of that relaxation, 0.26 eV is the correction for the cell's size, mostly for the ions' polarisation beyond it. The motion and its forces are only those within the cell. By the forces that set off that motion, the phonons' mean energy is 72 meV. That makes the band 0.85 eV wide at half its height in the cold, and 0.90 eV at 300 K. The two states' parabolas cross 0.57 eV up, which is the classical barrier to capture without light. Any error in DD-RSH-CAM's gap passes into these energies. Stiff modes rule the phonons' mean energy, and far softer ones the atoms' motion, so that Huang–Rhys factor can't be trusted. This isn't the light of a transition within Pt's own d or f shells, which wasn't calculated. This hybrid's light, as it's calculated here, wasn't checked against measurement.", "Where Pt has a partly filled d or f shell, its levels are less sure, since its starting structures and spins come from semilocal functionals, and a hybrid too can misplace such a shell.", "In the study in r²SCAN, the last hole at a charge of +2 is bound hardly more deeply, if at all, than one that traps itself in the perfect crystal, which gains 0.30 eV with its self-interaction avoided. So it may belong or pass to the host, and that charge may not be stable. In the study in r²SCAN, the last electron at a charge of −3 and −4 is bound hardly more deeply, if at all, than one that traps itself in the perfect crystal, which gains 1.38 eV with its self-interaction avoided. So it may belong or pass to the host, and those charges may not be stable.", "The search can miss holes that are trapped on separate anions, and the hybrid was given a further start for them only where its notes say so, on one choice of atoms. So a state with several holes may lie lower than any here, by some tenths of an eV or more, which would move or add levels on the valence band's side.", "A further hole began with its spin parallel to the others. "]}, "run_times": ["HSE06 single point, with a search for lower states, in our DFT code, 2 runs (84 atoms): 262 to 342 s each on 8 vCPUs (AMD EPYC, Intel Xeon).", "HSE06 relaxation, with a search for lower states, in our DFT code, 16 runs (84 atoms): 236 to 3,764 s each on 8 vCPUs (AMD EPYC, Intel Xeon).", "HSE06 band edges of the host in our DFT code (14 atoms): 15 s on 16 vCPUs (AMD EPYC).", "HSE06 relaxation of the host's own cell in our DFT code (14 atoms): 46 s on 8 vCPUs (Intel Xeon).", "HSE06 band edges of the host in our DFT code (14 atoms): 40 s on 8 vCPUs (AMD EPYC).", "DD-RSH-CAM single point, with a search for lower states, in our DFT code, 2 runs (84 atoms): 241 to 283 s each on 8 vCPUs (AMD EPYC, Intel Xeon).", "DD-RSH-CAM relaxation, with a search for lower states, in our DFT code, 17 runs (84 atoms): 471 to 14,573 s each on 8 vCPUs (AMD EPYC, Intel Xeon).", "DD-RSH-CAM band edges of the host in our DFT code (14 atoms): 22 s on 16 vCPUs (AMD EPYC).", "DD-RSH-CAM relaxation of the host's own cell in our DFT code (14 atoms): 86 s on 8 vCPUs (AMD EPYC).", "DD-RSH-CAM band edges of the host in our DFT code (14 atoms): 120 s on 8 vCPUs (Intel Xeon).", "HSE06 single point of a reference in our DFT code, 2 runs (1 to 4 atoms): 16 to 26 s each on 8 vCPUs (AMD EPYC).", "r²SCAN single point, with a search for lower states, in our DFT code, 7 runs (84 atoms): 45 to 165 s each on 8 vCPUs (AMD EPYC, Intel Xeon).", "r²SCAN single point of a reference in our DFT code, 2 runs (1 to 4 atoms): 3 to 4 s each on 8 vCPUs (AMD EPYC).", "G₀W₀ of the host in our DFT code (14 atoms): 13 s on 16 vCPUs (AMD EPYC).", "G₀W₀ of a doped supercell in our DFT code, 2 runs (84 atoms): 91 to 93 s each on 16 vCPUs (AMD EPYC)."]}